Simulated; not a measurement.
{"formula": "C24H18Cl4Mn2N12", "space_group": "P-1", "property": "effective masses", "method": {"name": "r²SCAN+rVV10 without spin–orbit coupling or phonons, as the bare bands' conductivity masses, averaged over each edge's carriers at 300 K", "program": "The DFT code and BoltzTraP2 26.3.1"}, "notes": ["A carrier's mass is the harmonic mean over directions.", "The distance to the next band is the least at one k-point, among the states within 0.1 eV of the edge.", "The moments are held in their order, which a real crystal may have lost at 300 K. Another order, even of nearly the same energy, can halve or double a heavy mass.", "Values are capped at 50 mₑ. A heavier mass is only rough, and the interpolation's noise can make it far too light.", "The remaining notes are on the crystal's structure and ground state.", "Without a U, the gap in r²SCAN+rVV10 of a compound with moments on an open d shell can be several times too narrow.", "r²SCAN+rVV10 can choose the wrong magnetic order, or give one to a crystal that really has none."], "caution": "Some of these results are doubtful; see the notes after them.", "values": {"electron_mass_mₑ": "over 50", "electron_masses_by_direction_mₑ": {"at 6° from b": 41, "at 7° from the normal to the bc plane": "over 50", "normal to the ab plane": "over 50"}, "electron_density_of_states_mass_mₑ": 14, "effective_density_of_conduction_states_at_300_K_per_cm3": 1.3e+21, "distance_to_the_next_conduction_band_of_its_spin_eV": 0.0, "hole_mass_mₑ": 31, "hole_masses_by_direction_mₑ": {"at 29° from the normal to the ac plane": 15, "at 17° from [1−11]": 34, "at 25° from [10−1]": "over 50"}, "hole_density_of_states_mass_mₑ": 11, "effective_density_of_valence_states_at_300_K_per_cm3": 9.8e+20, "distance_to_the_next_valence_band_of_its_spin_eV": 0.0}, "structure": {"cell": {"a": 6.875, "b": 7.359, "c": 14.989, "alpha": 100.59, "beta": 88.78, "gamma": 112.67}, "sites": [["Mn", "2i", 0.0927, 0.0059, 0.3021], ["C", "2i", 0.0137, 0.3331, 0.0863], ["C", "2i", 0.067, 0.2944, 0.1673], ["C", "2i", 0.0736, 0.95, 0.5027], ["C", "2i", 0.1377, 0.8255, 0.9716], ["C", "2i", 0.16, 0.0335, 0.8741], ["C", "2i", 0.2452, 0.2374, 0.8518], ["C", "2i", 0.2648, 0.8488, 0.5899], ["C", "2i", 0.2594, 0.7754, 0.4292], ["C", "2i", 0.2662, 0.4331, 0.7473], ["C", "2i", 0.3276, 0.7567, 0.5121], ["C", "2i", 0.3957, 0.6003, 0.8081], ["C", "2i", 0.4394, 0.5705, 0.8931], ["N", "2i", 0.019, 0.8889, 0.8126], ["N", "2i", 0.135, 0.9438, 0.5853], ["N", "2i", 0.1338, 0.8742, 0.4242], ["N", "2i", 0.1876, 0.2516, 0.7692], ["N", "2i", 0.2249, 0.0089, 0.9522], ["N", "2i", 0.3657, 0.3887, 0.9147], ["H", "2i", 0.0875, 0.482, 0.0709], ["H", "2i", 0.1802, 0.41, 0.2177], ["H", "2i", 0.1927, 0.8083, 0.036], ["H", "2i", 0.2225, 0.4425, 0.6797], ["H", "2i", 0.3071, 0.7138, 0.3652], ["H", "2i", 0.3201, 0.8497, 0.6574], ["H", "2i", 0.4292, 0.6769, 0.5163], ["H", "2i", 0.4603, 0.748, 0.7908], ["H", "2i", 0.464, 0.3064, 0.0541], ["Cl", "2i", 0.3235, 0.8706, 0.2145], ["Cl", "2i", 0.3167, 0.3406, 0.3716]], "relaxed_in": "r²SCAN+rVV10", "starting_structure": "a measured one from the Crystallography Open Database"}, "ground_state": {"method": "r²SCAN+rVV10", "program": "dft", "energy_above_hull_meV_per_atom": 230, "magnetic_order": "antiferromagnetic"}, "notes_on_the_results": {"notes": ["Electrons: 41.2 mₑ at 6° from b, 150 at 7° from the normal to the bc plane and 2500 normal to the ab plane, with a harmonic mean of 96. Their density-of-states mass, with all bands and valleys, is 13.6 mₑ. At the edge's own wavevector, the next band of its spin lies 0.02 eV higher. Among the states within 0.1 eV of the edge, that vertical distance falls to zero.", "Holes: 15.0 mₑ at 29° from the normal to the ac plane, 34.5 at 17° from [1−11] and 1500 at 25° from [10−1], with a harmonic mean of 31.1. Their density-of-states mass, with all bands and valleys, is 11.5 mₑ. At the edge's own wavevector, the next band of its spin lies 0.03 eV lower. Among the states within 0.1 eV of the edge, that vertical distance falls to zero.", "The gap of these bands, 1.08 eV, is well under HSE06's, 2.46, so their edges may be other states than the real ones, or have other shapes.", "The magnetic cell is twice as large as the crystal's primitive cell. That folds the bands, so the next band can be the same one, brought from another wavevector."], "on_the_method": {"known_error": "We have no test on magnets or on crystals of molecules or on bands as narrow as its electrons' and holes', whose masses depend strongly on the functional, and whose real carriers often hop as small polarons."}}, "run_times": {"this_property": ["r²SCAN+rVV10 single point with band energies, 8 runs (120 atoms, 36 k-points, spin-polarised): from 70 s (bands at 1 k-point) to 6.2 min (bands at 160 k-points) on 16 vCPUs, summing to 33 min.", "BoltzTraP2, band interpolation and Boltzmann transport (120 atoms, 24 bands, 142 irreducible k-points): 6 s on 4 vCPUs (Intel Xeon).", "Together these used 8.8 vCPU-hours."]}}